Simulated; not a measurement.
{"formula": "V6O7F5", "space_group": "C2", "property": "magnetic ground state among collinear orders", "method": {"name": "r²SCAN+U (U = 1 eV on V)", "program": "dft", "known_error": "On oxides and halides with a U in our tests, it told rightly whether a magnet has a net moment or is an antiferromagnet in 158 of 184, missed measured ordered moments by 0.3 μB on average, and gave an order to 10 of 11 that really have none. Its competing phases and elements may have used any of our builds. Put on one zero, their energies agreed within 0.13 meV per atom in nine of ten, but about one magnetic run in fifty ended in another state."}, "notes": ["The moments are spins alone, and a site's is that within a sphere whose radius is about 0.4 of its atom's shortest bond.", "A label such as V1 counts that element's sites, in the structure's order.", "The polarisation is averaged over about 0.1 eV."], "caution": "Some of these results are doubtful; see the notes after them.", "structure": {"cell": {"a": 6.65, "b": 6.371, "c": 9.13, "beta": 90.22}, "sites": [["V", "2a", 0, 0, 0], ["V", "2b", 0, 0.5324, 0.5], ["V", "4c", 0.0079, 0.0305, 0.3256], ["V", "4c", 0.0283, 0.5322, 0.8244], ["O", "2a", 0, 0.7095, 0], ["O", "4c", 0.0067, 0.3341, 0.6608], ["O", "4c", 0.007, 0.7306, 0.6595], ["O", "4c", 0.1874, 0.029, 0.166], ["F", "2a", 0, 0.3206, 0], ["F", "4c", 0.1956, 0.0329, 0.5022], ["F", "4c", 0.2083, 0.0219, 0.8344]], "relaxed_in": "r²SCAN+U (U = 1 eV on V)", "starting_structure": "a calculated one from the Materials Project"}, "values": {"magnetic_order": "ferromagnetic", "kind_of_order_is_decided_in_this_method": true, "net_moment_μB_per_formula_unit": 11.0, "magnetisation_T": 0.66, "site_moments_μB": {"V1": 1.5, "V2": 1.29, "V3": 1.48, "V4": 1.45, "O1": -0.07, "O2": -0.07, "O3": -0.08, "O4": -0.07}, "spin_polarisation_at_fermi_level_percent": 100, "whole_band_gap_of_the_insulating_spin_eV": 4.26, "list_of_orders": [{"order": "parallel spins", "energy_meV_per_magnetic_atom": 0}, {"order": "spins opposed in none of the V2–V4 pairs at 2.97 Å, half of the V1–V3 pairs at 2.98 Å, none of the V3–V4 pairs at 3.38 Å, half of the V1–V4 pairs at 3.52 Å, none of the V2–V3 pairs at 3.55 Å and none at 3.57 Å", "energy_meV_per_magnetic_atom": 11.1}, {"order": "spins opposed in none of the V2–V4 pairs at 2.97 Å, none of the V1–V3 pairs at 2.98 Å, half of the V3–V4 pairs at 3.38 Å, half of the V1–V4 pairs at 3.52 Å, none of the V2–V3 pairs at 3.55 Å and none at 3.57 Å", "energy_meV_per_magnetic_atom": 12.6}, {"order": "spins opposed in all of the V2–V4 pairs at 2.97 Å, all of the V1–V3 pairs at 2.98 Å, none of the V3–V4 pairs at 3.38 Å, all of the V1–V4 pairs at 3.52 Å, none of the V2–V3 pairs at 3.55 Å and none at 3.57 Å", "energy_meV_per_magnetic_atom": 52}]}, "ground_state": {"method": "r²SCAN+U", "program": "dft", "energy_above_hull_meV_per_atom": 29}, "notes_on_the_results": {"notes": ["By their coarse meshes of k-points, the list's energies can be several meV off.", "This is the lowest state found from 22 collinear starts. The list's distances and energies, per V, are from rougher runs with fewer k-points, on the structure relaxed from parallel spins. With the two compared states relaxed and with the full k-points, the best other state of short period (spins opposed in none of the V2–V4 pairs at 2.97 Å, all of V1–V3 at 2.98 Å, none of V3–V4 at 3.38 Å, all of V1–V4 at 3.52 Å, none of V2–V3 at 3.55 Å and none at 3.57 Å) lies 13.8 meV per V higher. An order that turns over less often, as with two layers up and two down, or unevenly, as with one spin in four, lies closer to parallel spins, at +5.8 meV per V with the full k-points, but isn't counted as the best other state. At least one more order whose period is longer than the shortest in its direction lies closer too, and isn't counted either. The list leaves out further states, from +15.6 up.", "The electrons with a U may settle in several states, and this is the lowest that a search found in this cell.", "It is a half-metal, with its gap in the minority spin.", "The crystal comes out as a metal with its U, which suits insulators: a U favours moments, and an order of charges or orbitals that would open a gap can be missed."]}}